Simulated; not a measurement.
{"formula": "Y2Rh5SnSi2", "space_group": "P4/mbm", "property": "Mössbauer parameters", "of": {"nucleus": "119Sn"}, "method": {"name": "r²SCAN", "program": "dft", "known_error": "In our tests its isomer shifts missed 27 measured ones by 0.12 mm/s on average, and its splittings were typically a quarter off, and too large for tin(II)."}, "notes": ["The parameters are for atoms at rest. Velocities are for the γ ray of 23.87 keV. The splitting has the sign of eQVzz, for the excited level's tabulated quadrupole moment Q of −132 mb (Stone, IAEA, INDC(NDS)-0833, 2021).", "The isomer shift is against CaSnO₃ or SnO₂, from the density at the nucleus by a straight line that is fitted to the measured shifts of 27 sites. How well it ranks similar crystals hasn't been tested.", "Spin–orbit coupling is left out, which can move the gradients at and beside Sn. In our tests it moved some heavy elements' by next to nothing, and Bi's in Bi₂Se₃ by over half."], "structure": {"cell": {"a": 9.745, "c": 3.51}, "sites": [["Y", "4g", 0.1764, 0.6764, 0], ["Rh", "2c", 0, 0.5, 0.5], ["Rh", "8j", 0.0695, 0.218, 0.5], ["Sn", "2a", 0, 0, 0], ["Si", "4g", 0.3792, 0.8792, 0]], "relaxed_in": "r²SCAN", "starting_structure": "a calculated one from the Alexandria database"}, "values": {"sites": {"Sn": {"isomer_shift_mm_per_s": 1.51, "quadrupole_splitting_mm_per_s": -0.46, "Vzz_1e21_V_per_m2": 5.59, "asymmetry": 0, "Vzz_axis": "along c"}}}, "ground_state": {"method": "r²SCAN", "program": "dft", "energy_above_hull_meV_per_atom": 32, "magnetic_order": "none"}, "notes_on_the_results": {"notes": ["By Löwdin's projections, Sn's valence shell holds 1.35 s and 2.82 p electrons, of which the p orbital along the axis of Vzz holds 0.87 electrons, and the two across it 0.97 each on average. These counts move charge from anions to cations, so they compare only between sites with like neighbours, and to about 0.03 electron. In our tests an imbalance of under 0.2 electron followed the gradient poorly. In a few test crystals an s electron was worth about +3.6 mm/s of shift, and a p electron −0.4."]}, "run_times": {"this_property": ["r²SCAN single point with electric field gradients, 2 runs (20 atoms): 15 s (252 k-points) and 28 s (550 k-points) on 16 vCPUs (Intel Xeon).", "r²SCAN single point (20 atoms, 252 k-points): 21 s on 16 vCPUs (Intel Xeon).", "Together these used 17 vCPU-minutes."]}}